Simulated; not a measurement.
{"formula": "CaScO(AsO4)", "space_group": "C2/c", "property": "spin–orbit splittings at the band edges", "method": {"name": "r²SCAN with spin–orbit coupling", "program": "dft", "known_error": "In our tests on 11 semiconductors with no atom heavier than tellurium, r²SCAN's split-off energies were typically 5% under the measured ones (in Carrier and Wei, arXiv:cond-mat/0403409), while its gaps are usually too narrow, and its spin splittings have had only one test against measurement (Sakano et al., arXiv:1205.3005)."}, "notes": ["The bands, and so the gap, were made self-consistent with spin–orbit coupling, with no atom moved.", "The crystal has an inversion, which with time reversal keeps every level twofold, so no band's spins are split.", "The remaining notes are on the crystal's structure and ground state.", "The gap in r²SCAN is typically 20 to 30% too narrow, by our tests."], "values": {"r²SCAN_gap_without_the_coupling_eV": 3.68, "r²SCAN_gap_with_the_coupling_eV": 3.68, "valence_top_at": "Γ", "conduction_bottom_at": "Γ", "valence_spin_splitting_meV": 0, "valence_spin_splitting_coefficient_α_eV_Å": 0, "conduction_spin_splitting_meV": 0, "conduction_spin_splitting_coefficient_α_eV_Å": 0}, "structure": {"cell": {"a": 6.837, "b": 9.097, "c": 7.242, "beta": 112.54}, "sites": [["Ca", "4e", 0, 0.3233, 0.25], ["Sc", "4a", 0, 0, 0], ["As", "4e", 0, 0.6745, 0.25], ["O", "4e", 0, 0.0846, 0.25], ["O", "8f", 0.1122, 0.2187, 0.6254], ["O", "8f", 0.1711, 0.4393, 0.9204]], "relaxed_in": "r²SCAN", "starting_structure": "a calculated one from the Alexandria database"}, "ground_state": {"method": "r²SCAN", "program": "dft", "energy_above_hull_meV_per_atom": 24, "magnetic_order": "none"}, "notes_on_the_results": {"notes": ["Without the coupling, neither edge is a threefold level that lies clear of the other bands, so no split-off energy is given."]}, "run_times": {"this_property": ["r²SCAN+SOC single point with band energies (16 atoms, 48 k-points, with a search for the band edges over many further k-points): 11 s on 16 vCPUs (AMD EPYC)."]}}